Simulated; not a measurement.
{"formula": "Co2Rh3Ir4", "space_group": "C2/m", "property": "plasma frequency and Fermi velocity", "method": {"name": "r²SCAN", "program": "The DFT code and BoltzTraP2 26.3.1", "known_error": "In our tests on 28 metals, its plasma frequencies missed the measured ones by 13% in the median and were mostly too high, most of all in the magnets Fe and FeSn, at 1.7 and 2.6 times the measured."}, "notes": ["The sums over the Fermi surface are at 300 K, without spin–orbit coupling. The plasma frequency is Drude's, unscreened. All electrons are taken to have one mean free path λ, which isn't calculated. Correlations that make electrons heavier are left out.", "These are the figures of the magnetic order that is given, and can change much with that order.", "The remaining notes are on the crystal's structure and ground state.", "r²SCAN puts the magnetic metals Cr, Fe and Co too low in energy beside many of their compounds, so one that has been made can seem unstable, most of all where that element is among its competing phases.", "r²SCAN can give a metal moments that are too large, or that the real one lacks, and can choose the wrong order."], "caution": "Some of these results are doubtful; see the notes after them.", "structure": {"cell": {"a": 13.971, "b": 2.681, "c": 7.187, "beta": 115.36}, "sites": [["Co", "4i", 0.3297, 0, 0.9985], ["Rh", "2a", 0, 0, 0], ["Rh", "4i", 0.151, 0, 0.6812], ["Ir", "4i", 0.1836, 0, 0.3309], ["Ir", "4i", 0.4808, 0, 0.6672]], "relaxed_in": "r²SCAN", "starting_structure": "a calculated one from the Alexandria database"}, "values": {"plasma_frequency_eV": 4.35, "rms_fermi_velocity_1e5_m_per_s": 3.1, "resistivity_times_mean_free_path_1e-16_ohm_m2": 9.43, "lowest_plasma_frequency_eV": 2.79, "highest_plasma_frequency_eV": 5.98, "resistivity_times_mean_free_path_along_best_axis_1e-16_ohm_m2": 5.47, "resistivity_times_mean_free_path_along_worst_axis_1e-16_ohm_m2": 18.6}, "ground_state": {"method": "r²SCAN", "program": "dft", "energy_above_hull_meV_per_atom": 59, "magnetic_order": "antiferromagnetic"}, "notes_on_the_results": {"notes": ["The plasma frequency is 5.98 eV along b, 3.63 at 5° from the normal to the bc plane and 2.79 at 5° from c, with a root mean square of 4.35. On their own k-mesh, these sums have 1.02 states per eV and atom at the Fermi level.", "The resistivity times λ is 5.47 × 10⁻¹⁶ Ω m² along b, 12.3 at 7° from the normal to the bc plane and 18.6 at 7° from c, with a harmonic mean of 9.43.", "These figures aren't quite converged: between the two densest k-meshes that gave a result, the lowest, the middle and the highest plasma frequency differ by 0.10, 0.20 and 0.07 eV, and their root mean square by 2%.", "A check of the slopes at some points suggests that the interpolation makes the plasma frequency about 5% too low."]}, "run_times": {"this_property": ["r²SCAN single point with band energies, 97 runs (18 atoms, 432 k-points, spin-polarised): from 38 s (bands at 160 k-points) to 4.1 min (bands at 261 k-points) on 16 vCPUs, summing to 3.1 h.", "BoltzTraP2, band interpolation and Boltzmann transport, 4 runs (18 atoms): from 9 s (56 bands, 91 irreducible k-points) to 30 s (58 bands, 1,777 irreducible k-points) on 4 vCPUs, summing to 66 s.", "BoltzTraP2, band interpolation and Boltzmann transport (18 atoms, 58 bands, 5,250 irreducible k-points): 2.0 min on 32 vCPUs (AMD EPYC).", "Together these used 50 vCPU-hours."]}}